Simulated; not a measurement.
{"film": "Mo", "face": "Mo(110)", "precursor": "MoBr4", "co_reactants": ["chd"], "abbreviations": {"chd": "1,3-cyclohexadiene, C6H8", "C6H6": "benzene, C6H6"}, "about": "A calculated cycle of thermal atomic layer deposition (ALD), in growth on one face of the film itself, so it says nothing of nucleation on another material. Its values are calculated, and use a measurement only where they say so. The precursor and the process may never have been tried, and volatility wasn't calculated. * marks an adsorbed species, (g) a gas and (s) a solid. Formulas show which atoms are joined, and no multiple bonds.", "caveat": "In rev-vdW-DF2's tests of this slab with Cl, CO and an adatom, a finer k-mesh than the energies' moved an energy of adsorption by up to 0.03 eV (1.5%), a wider cell (where the site was the same) by 0.02 eV (0.8%), and more held layers by 0.02 eV (0.9%), where the percentages are of those energies' mean size. ", "series": ["Thermal ALD on Mo(110) with chd, in which the metal's precursor changes", "Thermal ALD on Mo(110) from MoBr4, in which the co-reactant changes", "Thermal ALD from MoBr4 and chd, in which the film or its face changes"], "conditions": "MoBr4 at 10 Pa for 2 s, then chd at 100 Pa for 10 s, each followed by 5 s in vacuum.", "method": {"slab": "The slab was cut from the crystal at rev-vdW-DF2's lattice (a = 3.149 Å), and is 6.7 Å thick, with its lowest 50% of atoms held.", "dft": "Plane-wave PAW DFT in our DFT code. Each adsorbed fragment and each step was calculated alone on a slab about 11 to 14 Å wide. Learned potentials proposed poses and paths, and rev-vdW-DF2 gave the structures and the adsorbates' harmonic vibrations. r²SCAN+rVV10, optB88-vdW and RPBE are single points on those. optB88-vdW is close kin to rev-vdW-DF2, so their agreement shows little. RPBE has no dispersion, and can leave a molecule unbound on those structures, which acts as a false barrier to its landing, so its kinetics means little for bulky precursors.", "network": "The steps were listed by rule: the loss of each ligand, the scissions of small fragments, chosen transfers of H and of ligands, and the ways to volatile products. A step outside that list may be faster. A metal complex or silane that any of our cycles doses is taken only in the pose in which it lands, even where a step makes it on the face. Some have a form that is lower by 0.2 to about 2 eV, so such a step can be far too slow. A larger ligand breaks down only by the one or two routes that a rough search with the learned potential PET-MAD found easiest, and takes H in one order. That choice matters: for one Ru precursor, adding other cycles' carbon fragments cut the growth 7 to 600 times, and the precursor's own deposition thousands of times.", "rates": "Harmonic transition-state theory, on the adsorbates' own modes less a saddle's lowest, with those under 50 cm⁻¹ raised to that, and ideal gases with their full entropy. There's no tunnelling, and equivalent paths count once. Diffusion and a molecule's landing in its adsorbed state are assumed to have no barrier. An atom joins or leaves a solid, with no barrier, as a bare adatom. On a flat face a lone one usually lies well above the solid, so the last ligand may leave more easily at a real step or island. A metal atom can also do so with one of the face's O, as at a kink, and in a further run with one halogen. Either can give etching, which may or may not be real. Where DFT's layers of a compound film's own elements, or of Al or Zn, gather into islands, atoms also pass straight between those and the solids, which can speed etching as well as growth, though a step's values are a lone adatom's. Other atoms first have to leave theirs.", "simulation": "Our own mean-field rate equations, with 15 sites a nm² and nothing fitted to measurements, ran from the clean face for up to 100 cycles. Residues can go on building up for thousands, so even a growth that isn't marked as still changing may later fall, or stop. By-products never return, one with a metal, Si or B but no C or H leaves no faster than its vapour pressure in that functional allows (where it isn't also a reactant, and the calculated solids and 100 Pa of O2 can make it up; RPBE's is often many powers of ten above the others', and can give false etching), and the face keeps its structure. In a cycle, residues stay on top and block the face, and a solid that their chemical potentials favour is only noted. The precursor was also run by itself, on the steps that all its cycles on this face share, and once more with its metal's carbides, nitrides, oxides and phosphides free to grow and one atomic layer of the film within reach. Any carbon of its own can also become graphite, with no barrier, in a third such run, and in no other. In those three its own O, and its N except on a nitride, are crowded as its other fragments are. No other solid has a surface of its own, so the model can miss the growth of an oxide that ends a real window. The cycles ended sooner only where they repeated exactly, or were very slow to integrate. Any others are marked as still changing if their deposit varied by over 5% plus 0.005 atoms a nm² in the last 30, unless they swing. A swing's mean can depend on the time steps. Bare foreign adatoms that are under 1e-20 a site name no solid, unless the face also holds islands of them, or bare carbon chains.", "crowding": "A fragment's binding weakens as in DFT's layers of it, or of one with the same two or more atoms other than H, and steeply beyond the densest, which a small cell can make too sharp for a large ligand. Any other, and NH3, is raised by the layer's spreading pressure times its van der Waals footprint, and if it's volatile by at most its binding. Any attraction in DFT's layers is left out, unless single atoms gather into islands. A gas with a calculated vapour pressure counts as volatile above 1e-4 Pa, a sharp switch that can itself start or stop the growth. Only this cycle's own layers lend their curves, so another cycle on this face may crowd the same fragment differently. A molecule that may lie on top of the layer takes almost no room, so one that evaporates slowly can pile up past a layer. A metal complex's saddle is raised as its reactants are, and any other by the mean of its two sides. There are no hydrogen bonds between unlike species, so NH3 and H2O are hindered too much. In 5678 of our rev-vdW-DF2 calculations of a fragment or a saddle in a layer of another, made after this rule was chosen, the mean rise was 0.52 eV, and 0.80 eV by this rule, whose mean error was 0.50 eV (77% of the rises' mean size). 40% of those layers were of O, CO, Cl or F, and 75% on pure metals. A full layer can jam, since a step's products need their whole size in it, which can give a false lack of growth. Growth can be very sensitive to those sizes: making one residue 7% smaller cut one cycle's a hundredfold, and giving fragments that differ only in H their own sizes, in place of one, moved some onsets by over 200 K, in several functionals alike. The model also assumes that H crowds only H, that bare metal atoms crowd only each other, that a co-reactant's own O, N, halogen, Si, B, Al or Zn species crowd only each other (but for O beside a halide or oxide precursor), and that all the rest crowd each other. In DFT's layers those groups do crowd each other. The assumption stands in for a real layer's defects and for reactions on top of it, so the groups' amounts can add up to more than a real face holds. One further run has a single group. Where a layer was calculated in two cells, and its lone fragment binds more strongly in the wider one than in the narrower, that gain is left out, as is any smaller repulsion."}, "checks_against_measurements": ["This model missed our pass mark against published processes (70% of each outcome right, and temperatures within 50 K, better than guessing their median and 75% in order). So did an earlier version, whose cases guided its changes. It ran at its own doses, on flat faces, and is fitted to no case, but wasn't built blind to any. Growth counted, self-limited or not, at any temperature that the paper tried, unless one foreign solid stayed favoured. The figures are rev-vdW-DF2's. Its new cases are too few for a pass. Of 6 processes that grew the metal, it grew it in 3, but all of those are just old cases with one more dose. In 6 that grew an oxide or a nitride, it grew no metal, but nothing else either. For 7 precursors, its temperatures of decomposition were a mean 219 K from the published ones (42% of the absolute temperature; +162 K with its sign), or 120 K (23%; +40 K) if their carbon can become graphite, against 85 K for guessing their median. Many of the published ones are only upper bounds, and one is disputed. On the old cases, which are no test of the changes, it grew the metal in 19 of the 24 that did (RPBE in 4, and rev-vdW-DF2 in 2 if every adsorbate crowds every other), and wrongly in 3 of the 11 that didn't. It was off by 78 K (16%; +58 K) in 18 lowest reported temperatures of growth, against 47 K for guessing, and by 267 K (50%; +255 K) in 8 of decomposition, or 126 K (24%; +37 K) with graphite, against 86 K. Temperatures outside 50 to 650 °C count as those ends, and without graphite 9 of the 15 precursors didn't decompose below 650 °C. Most of the processes that grew the metal burn the ligands of Ru, Rh or Ir, and none confirms the model's growth from a chloride, or of a silicide or an aluminide.", "Against the tabulated enthalpies of 26 whole reactions of 12 precursors (halides, carbonyls and RuO₄), for each molecule of precursor, the mean absolute error was 1.57 eV (47% of the mean size) in rev-vdW-DF2, 1.59 (47%) in r²SCAN+rVV10, 1.94 (57%) in optB88-vdW and 1.76 (52%) in RPBE. Every one was too far uphill in every method, so the methods' spread doesn't show this error. VASP repeated three of them in all but RPBE, and was a further 0.05 to 0.36 eV uphill (2% to 13% of the error). In rev-vdW-DF2, 93 differences between them of over 0.3 eV (5.1 on average) were 15% off, and 95% had the right sign. So rev-vdW-DF2 missed our pass mark (0.5 eV and 15%). For 3 that burn two precursors' ligands, the mean absolute error was 5.53 eV (8.9% of the mean size) in rev-vdW-DF2, 4.46 (7.1%) in r²SCAN+rVV10, 5.67 (9.1%) in optB88-vdW and 4.88 (7.8%) in RPBE. So rev-vdW-DF2 missed our pass mark (the same).", "Against 15 barriers of small molecules on Ru, Rh, Ir and NiAl, derived from measurements (three are those of functionals that match molecular beams, one of them RPBE), the mean absolute error was 0.41 eV (46% of the mean size) in rev-vdW-DF2, 0.50 (55%) in r²SCAN+rVV10, 0.35 (39%) in optB88-vdW and 0.16 (18%) in RPBE. On average rev-vdW-DF2 put the 7 from the gas 0.56 eV (77%) too low, the 5 splittings on the surface 0.29 eV (31%) too low and the 3 recombinations 0.28 eV (22%) too high. In rev-vdW-DF2, 29 differences between them of over 0.2 eV (0.87 on average) were 58% off, and 86% had the right sign. So rev-vdW-DF2 missed our pass mark (0.2 eV and 25%, with differences under 50% off and 85% right in sign). RPBE met it. Trends between faces are barely tested. No measured case had a halogen, a precursor or a large ligand, or was on Mo or a silicide.", "Against 9 binding energies of H, O and small molecules on Ru, Rh and Ir, derived from measurements, the mean absolute error was 0.33 eV (29% of the mean size) in rev-vdW-DF2, 0.49 (43%) in r²SCAN+rVV10, 0.33 (29%) in optB88-vdW and 0.29 (25%) in RPBE. In rev-vdW-DF2, all of them were too strong. RPBE's error is mostly that of NH₃ and two alkanes, which it binds too weakly or not at all. In rev-vdW-DF2, 7 differences between them of over 0.2 eV (0.61 on average) were 25% off, and 100% had the right sign. So rev-vdW-DF2 missed our pass mark (0.2 eV and 25%, with differences under 50% off and 85% right in sign). Trends between faces are barely tested. No measured case had a halogen, a precursor or a large ligand, or was on Mo or a compound."], "this_network": {"fragments": 50, "steps": {"with a saddle": 53, "with no saddle on their lowest proposed path": 2, "with an estimated top": 5, "dropped, since a fragment of theirs falls apart by itself": 2}, "layers": 7}, "how_steps_are_given": "Each functional's list is the reaction energy and the barrier (electronic, in eV), and log10 of the rate constant per second at 200, 300 and 400 °C. All are for the bare face, and count from reactants that lie apart, so crowding changes them. A rate is the constant times each reactant's coverage, and a landing's is for one site at its dose's pressure. The bonds and the prefactor are rev-vdW-DF2's, and the prefactor goes with the electronic barrier at 300 °C. The lists of fastest steps rank only scissions, chosen transfers and desorption, and not additions or most other reverse steps, which may be faster.", "cycle": {"simulation": "rev-vdW-DF2's at 400 °C", "outcome": "no growth of Mo", "route": "A closed route for one unit of film, which doesn't run at any useful rate. It's pieced together from the commonest steps in any of that simulation's cycles, with a preference for taking up a co-reactant and for ordinary by-products.", "net": {"reaction": "MoBr4(g) + 2 chd(g) → Mo(s) + 2 C6H6(g) + 4 HBr(g)", "electronic energy, and free energy at 200, 300 and 400 °C with each gas at 1 bar, in eV": {"rev-vdW-DF2": [0.44, -1.68, -2.03, -2.38], "r²SCAN+rVV10": [0.97, -1.15, -1.5, -1.86], "optB88-vdW": [0.72, -1.4, -1.76, -2.11], "RPBE": [0.52, -1.6, -1.95, -2.31]}, "agreement": "The functionals agree on the sign at 300 °C, where they differ by up to 0.53 eV, or 29% of its mean size.", "by_other_methods": {"about": "Enthalpy at 298 K, partly from measurement. The gases and the solid's free atoms are in each method, in Gaussians, with rev-vdW-DF2's vibrations. The atoms condense by their elements' measured enthalpies of sublimation (CRC Handbook, 2000), and a compound forms from its elements in rev-vdW-DF2. It has no spin–orbit coupling, whose lowering of a heavy atom would put deposition further downhill. No rate or simulation uses it. Against the tabulated enthalpies of 12 reductions of gaseous halides and oxides by H₂, the mean absolute error was 0.46 eV (20% of the mean size) in ωB97M-V, 0.55 (23%) in ωB97M(2) and 0.35 (15%) in CCSD(T). So ωB97M-V missed our pass mark (0.5 eV and 15%). On the 26 reactions by which the slabs' methods were checked, the mean absolute error was 0.72 eV (21% of the mean size) in ωB97M-V, 0.85 (25%) in ωB97M(2) and 0.32 (9.4%) in CCSD(T). On the 3 that burn ligands, the mean absolute error was 1.68 eV (2.7% of the mean size) in ωB97M-V, 1.68 (2.7%) in ωB97M(2) and 0.32 (2.1%) in CCSD(T) (on the 1 that gave a value). No scored case had Rh or Ir.", "enthalpy_at_25_°C_eV": {"CCSD(T)": -0.61, "ωB97M-V": -0.8, "ωB97M(2)": -0.36}}}, "doses": [{"dose": "MoBr4", "sum": "MoBr4(g) → Mo(s) + 4 Br*", "steps": [{"step": "MoBr4(g) → MoBr4*", "rev-vdW-DF2": [-6.38, 0.0, 3.6, 3.6, 3.5], "r²SCAN+rVV10": [-6.63, 0.0, 3.6, 3.6, 3.5], "optB88-vdW": [-6.23, 0.0, 3.6, 3.6, 3.5], "RPBE": [-4.08, 0.0, 3.6, 3.6, 3.5]}, {"step": "MoBr4* → MoBr2* + 2 Br*, with no saddle by assumption", "note": "Many starts of MoBr4* fell apart as they relaxed on the learned potential PET-MAD, so the simulation lets it split and rejoin with no saddle, beside any path that has one. DFT didn't test that.", "reaction_energy_eV": {"rev-vdW-DF2": -0.76, "r²SCAN+rVV10": -0.69, "optB88-vdW": -0.8, "RPBE": -1.07}}, {"step": "MoBr2* → MoBr* + Br*", "rev-vdW-DF2": [-0.09, 0.23, 10.0, 10.5, 10.8], "r²SCAN+rVV10": [-0.15, 0.16, 10.8, 11.1, 11.3], "optB88-vdW": [-0.06, 0.29, 9.4, 9.9, 10.3], "RPBE": [-0.02, 0.43, 7.9, 8.7, 9.3], "bonds_at_the_saddle": "Mo–Br 3.33 Å", "log10_prefactor": 12.5}, {"step": "MoBr* → Mo* + Br*", "note": "Its lowest proposed path had no saddle. Any further barrier is the height of a pose on that path over the lowest one.", "rev-vdW-DF2": [-0.31, 0.0, 13.0, 13.1, 13.1], "r²SCAN+rVV10": [-0.32, 0.0, 13.0, 13.1, 13.1], "optB88-vdW": [-0.29, 0.0, 13.0, 13.1, 13.1], "RPBE": [-0.22, 0.0, 12.9, 12.8, 12.7], "log10_prefactor": 13.1}, {"step": "Mo* → Mo(s)", "reaction_energy_eV": {"rev-vdW-DF2": -1.12, "r²SCAN+rVV10": -1.18, "optB88-vdW": -1.03, "RPBE": -0.99}}]}, {"dose": "chd", "sum": "2 chd(g) + 4 Br* → 2 C6H6(g) + 4 HBr(g)", "steps": [{"step": "chd(g) → chd*", "times": "2", "rev-vdW-DF2": [-2.67, 0.0, 5.0, 4.9, 4.9], "r²SCAN+rVV10": [-3.04, 0.0, 5.0, 4.9, 4.9], "optB88-vdW": [-2.45, 0.0, 5.0, 4.9, 4.9], "RPBE": [-1.0, 0.0, 5.0, 4.9, 4.9]}, {"step": "chd* → cyclo[CH2CHCHCHCHCH]* + H*", "times": "2", "rev-vdW-DF2": [-0.6, 0.24, 11.7, 12.0, 12.2], "r²SCAN+rVV10": [-0.64, 0.27, 11.3, 11.7, 11.9], "optB88-vdW": [-0.58, 0.27, 11.3, 11.7, 11.9], "RPBE": [-0.53, 0.29, 11.2, 11.5, 11.8], "bonds_at_the_saddle": "C–H 1.52 Å", "log10_prefactor": 14.1}, {"step": "cyclo[CH2CHCHCHCHCH]* → C6H6* + H*", "times": "2", "rev-vdW-DF2": [-0.84, 0.1, 12.9, 13.0, 13.0], "r²SCAN+rVV10": [-0.87, 0.12, 12.7, 12.8, 12.9], "optB88-vdW": [-0.87, 0.12, 12.7, 12.8, 12.9], "RPBE": [-0.83, 0.11, 12.8, 12.9, 12.9], "bonds_at_the_saddle": "C–H 1.43 Å", "log10_prefactor": 13.8}, {"step": "C6H6* → C6H6(g)", "times": "2", "rev-vdW-DF2": [2.52, 2.52, -10.3, -5.6, -2.4], "r²SCAN+rVV10": [2.8, 2.8, -13.3, -8.1, -4.5], "optB88-vdW": [2.33, 2.33, -8.3, -4.0, -1.0], "RPBE": [0.94, 0.94, 6.4, 8.2, 9.4], "log10_prefactor": 16.5}, {"step": "Br* + H* → HBr*", "times": "4", "rev-vdW-DF2": [2.56, 2.64, -13.7, -8.8, -5.3], "r²SCAN+rVV10": [2.78, 2.86, -16.1, -10.8, -7.0], "optB88-vdW": [2.56, 2.62, -13.5, -8.6, -5.2], "RPBE": [2.48, 2.48, -12.5, -7.8, -4.5], "bonds_at_the_saddle": "Br–H 1.47 Å", "log10_prefactor": 14.4}, {"step": "HBr* → HBr(g)", "times": "4", "rev-vdW-DF2": [0.52, 0.52, 9.7, 10.5, 11.1], "r²SCAN+rVV10": [0.58, 0.58, 9.0, 9.9, 10.6], "optB88-vdW": [0.5, 0.5, 9.8, 10.6, 11.2], "RPBE": [-0.05, 0.0, 13.0, 13.1, 13.1], "log10_prefactor": 15.1}]}]}, "competing_reactions": {"fastest_steps_of_each_reactant_and_ligand": {"MoBr4*": [{"step": "MoBr4* → MoBr2* + 2 Br*, with no saddle by assumption", "values": "as above"}, {"step": "MoBr4* → MoBr* + 3 Br*", "note": "Its top isn't a converged saddle, but is held where a learned potential's was. In DFT further bonds parted beyond its top. No minimum was found for MoBr3*, whose pieces stand for it.", "rev-vdW-DF2": [-0.85, 0.0, 12.1, 12.1, 12.1], "r²SCAN+rVV10": [-0.84, 0.0, 12.2, 12.1, 12.1], "optB88-vdW": [-0.86, 0.0, 12.1, 12.1, 12.1], "RPBE": [-1.09, 0.0, 12.1, 12.1, 12.1], "log10_prefactor": 12.1}, {"step": "MoBr4* → MoBr4(g)", "rev-vdW-DF2": [6.38, 6.38, -49.0, -37.4, -29.2], "r²SCAN+rVV10": [6.63, 6.63, -51.6, -39.5, -31.0], "optB88-vdW": [6.23, 6.23, -47.4, -36.1, -28.1], "RPBE": [4.08, 4.08, -24.5, -17.1, -12.0], "log10_prefactor": 18.7}], "chd*": [{"step": "chd* → cyclo[CH2CHCHCHCHCH]* + H*", "values": "as above"}, {"step": "chd* → chd(g)", "rev-vdW-DF2": [2.67, 2.67, -10.8, -5.8, -2.3], "r²SCAN+rVV10": [3.04, 3.04, -14.8, -9.1, -5.1], "optB88-vdW": [2.45, 2.45, -8.4, -3.8, -0.6], "RPBE": [1.0, 1.0, 7.0, 8.9, 10.2], "log10_prefactor": 17.7}]}, "the_precursor_alone": {"about": "One dose and purge of the precursor on the clean face at 400 °C, in rev-vdW-DF2's simulation.", "gases_given_off_less_taken_up_per_nm2": {"MoBr4(g)": -1.8, "Br2(g)": 0.088}, "left_on_each_nm2": {"Br*": 7.2}, "one_of_its_routes": "MoBr4(g) → Mo(s) + 4 Br*", "steps": [{"step": "MoBr4(g) → MoBr4*", "values": "as above"}, {"step": "MoBr4* → MoBr2* + 2 Br*, with no saddle by assumption", "values": "as above"}, {"step": "MoBr2* → MoBr* + Br*", "values": "as above"}, {"step": "MoBr* → Mo* + Br*", "values": "as above"}, {"step": "Mo* → Mo(s)", "values": "as above"}]}, "by_thermodynamics": {"about": "Each reactant's most favourable overall reaction by itself or with the film, whatever its rate, among the calculated solids and this network's gases, by rev-vdW-DF2's free energy at 300 °C.", "MoBr4": {"reaction": "Mo(s) + MoBr4(g) → 2 MoBr2(s)", "electronic energy, and free energy at 200, 300 and 400 °C with each gas at 1 bar, in eV": {"rev-vdW-DF2": [-2.62, -1.41, -1.17, -0.94], "r²SCAN+rVV10": [-2.61, -1.39, -1.16, -0.92], "optB88-vdW": [-2.76, -1.55, -1.31, -1.08], "RPBE": [-1.09, 0.12, 0.36, 0.59]}, "agreement": "The functionals disagree on the sign at 300 °C, where they differ by up to 1.67 eV, or 167% of its mean size."}, "chd": {"reaction": "12 Mo(s) + chd(g) → 6 Mo2C(s) + 4 H2(g)", "electronic energy, and free energy at 200, 300 and 400 °C with each gas at 1 bar, in eV": {"rev-vdW-DF2": [-3.73, -6.25, -6.57, -6.91], "r²SCAN+rVV10": [-3.1, -5.63, -5.95, -6.29], "optB88-vdW": [-3.42, -5.94, -6.26, -6.61], "RPBE": [-1.94, -4.47, -4.79, -5.13]}, "agreement": "The functionals agree on the sign at 300 °C, where they differ by up to 1.78 eV, or 30% of its mean size."}}, "decomposition_in_the_gas": {"method": "Single points in Gaussian bases in our DFT code, on PBE0-D3(BJ) structures, for the single steps that a search with the learned potential OrbMol-v2 found likeliest. Saddles have transition-state theory's rates, and bonds that break without one a ceiling, from rejoining at every collision. The rates are for 10 Pa of the vapour in 100 Pa of N2, and are forward ones alone, so less is lost where the products rejoin. Surfaces, chains and routes of several steps aren't counted, and can be far faster. Against 5 measured rates of silanes' and aluminium alkyls' eliminations at high pressure, the rates were off by a mean factor of 18.1 in ωB97M-V, 19.8 in PBE0-D3(BJ) and 86.0 in r²SCAN-D4. As free-energy barriers, in ωB97M-V, 8 differences between them of over 0.2 eV (0.68 on average) were 29% off, and 100% had the right sign. So ωB97M-V missed our pass mark (tenfold, with differences under 50% off and 85% right in sign). No transition metal's rate was checked, nor the slowing at low pressure. These rates aren't in the simulation.", "MoBr4": {"fastest_at_400_°C": "MoBr4 → MoBr3 + Br", "log10 of a ceiling on the calculated channels' forward rate per second at 200, 300 and 400 °C": {"ωB97M-V": [-12.1, -7.7, -4.7], "PBE0-D3(BJ)": [-14.4, -9.6, -6.3], "r²SCAN-D4": [-16.7, -11.4, -7.8], "ωB97M(2)": [-14.8, -9.8, -6.5], "CCSD(T)": [-13.7, -9.0, -5.8]}}, "chd": {"fastest_at_400_°C": "chd → cyclo[CH2CHCHCHCHCH] + H", "doubts": ["A molecule with a ring or a multiple bond often falls apart fastest by a shift of hydrogen, a retro-ene step or its ring's opening, which the total lacks."], "log10 of a ceiling on the calculated channels' forward rate per second at 200, 300 and 400 °C": {"ωB97M-V": [-17.9, -11.9, -7.6], "PBE0-D3(BJ)": [-15.8, -10.2, -6.2], "r²SCAN-D4": [-14.8, -9.3, -5.4], "ωB97M(2)": [-18.4, -12.3, -7.9], "CCSD(T)": [-18.5, -12.3, -8.0]}}}}, "simulated_growth": {"about": "Simulated every 25 °C. Growth is the metal's atoms a nm² in the last cycle, and counts from 0.15. It's unlimited, as in chemical vapour deposition, if it's over 30 or if a dose of the precursor by itself still deposits over a quarter as much after 200 to 1,900 s of it, on the shared steps, which lack any traps or routes that this cycle's add. That deposit may then still be changing, by tenfold or more. What one reactant deposits otherwise is named at about that share, and etching is a net loss of the metal. Such rates assume an endless supply of gas. Self-limited growth needn't be saturated, since the cycle may clear the residues that stop a reactant by itself. A window is where growth is self-limited, the metal's share of the deposit is within 9 at.% of the film's, the precursor doesn't go on depositing with its residues, and no foreign solid is named. One is named only if it's favoured at the end of every dose (in unlimited growth, of the precursor's), among the elements and the incomplete set of compounds, nearly all binary, that were calculated. The face also has to hold over one atom a nm² of each of its foreign elements, even if only in whole ligands, so a solid may be favoured within a window too. Of several, the one that gains most for each of its atoms is named, though another may be more stable. All four functionals put every checked deposition from a halide, a carbonyl or RuO4 too far uphill, by about half of its enthalpy's mean size, so a lack of growth, or etching, may be false even where they agree.", "doubt": "Up to 400 °C the film is etched as MoBr3 in only some functionals (375 to 400 °C in RPBE), so that may be their error. At 375 °C that gas's vapour pressure is about 1e-4 Pa in rev-vdW-DF2, 1e-6 Pa in r²SCAN+rVV10, 1e-5 Pa in optB88-vdW and 1e7 Pa in RPBE.", "rev-vdW-DF2": {"outcomes": {"50 to 125 °C": "no growth of Mo, with solid MoBr2 favoured", "150 to 425 °C": "no growth of Mo", "450 to 475 °C": "unlimited growth", "500 to 650 °C": "unlimited growth, with solid C favoured"}, "°C": [100, 150, 200, 250, 300, 350, 400], "Mo in a cycle": [0, 0, 0, 0, 0, 0.02, 0.054], "Mo from the precursor alone": [0, 0, 0, 0, 0, 0.02, 0.054], "still_changing_in_the_last_cycle": "600 to 650 °C", "at_400_°C_where_the_cycles_give_no_growth": {"left_on_each_nm2": {"Br*": 7.2}, "most_limiting_step": "2 Br* → Br2(g), in the dose and purge of MoBr4. Its barrier on the bare face is 5.62 eV. Made ten times faster both ways, it raises the growth a few cycles later from 0.054 to 0.2, the most of 8 tried that pile up no residue. Over the last 20 of 200 more cycles the mean growth is 0.2 with that haste, and 0.054 without."}}, "r²SCAN+rVV10": {"outcomes": {"50 to 150 °C": "no growth of Mo, with solid MoBr2 favoured", "175 to 475 °C": "no growth of Mo", "500 to 525 °C": "no growth of Mo, with solid MoC favoured", "550 °C": "no growth of Mo, with solid C favoured", "575 to 650 °C": "unlimited growth, with solid C favoured"}, "°C": [100, 150, 200, 250, 300, 350, 400], "Mo in a cycle": [0, 0, 0, 0, 0, 0, 0], "Mo from the precursor alone": [0, 0, 0, 0, 0, 0, 0], "still_changing_in_the_last_cycle": "625 to 650 °C", "at_400_°C_where_the_cycles_give_no_growth": {"left_on_each_nm2": {"Br*": 7.2}, "most_limiting_step": "Br* → Br(g), in the dose and purge of MoBr4. Its barrier on the bare face is 4.24 eV. Made ten times faster both ways, it raises the growth a few cycles later from 0.00018 to 0.0011, the most of 11 tried that pile up no residue. Over the last 20 of 200 more cycles the mean growth is 0.0011 with that haste, and 0.00018 without."}}, "optB88-vdW": {"outcomes": {"50 to 150 °C": "no growth of Mo, with solid MoBr2 favoured", "175 to 450 °C": "no growth of Mo", "475 °C": "unlimited growth, with solid MoBr2 favoured", "500 °C": "unlimited growth", "525 to 650 °C": "unlimited growth, with solid C favoured"}, "°C": [100, 150, 200, 250, 300, 350, 400], "Mo in a cycle": [0, 0, 0, 0, 0, 0.0088, 0.022], "Mo from the precursor alone": [0, 0, 0, 0, 0, 0.0088, 0.022], "still_changing_in_the_last_cycle": "575 to 625 °C", "at_400_°C_where_the_cycles_give_no_growth": {"left_on_each_nm2": {"Br*": 7.2}, "most_limiting_step": "2 Br* → Br2(g), in the dose and purge of MoBr4. Its barrier on the bare face is 5.60 eV. Made ten times faster both ways, it raises the growth a few cycles later from 0.022 to 0.096, the most of 10 tried that pile up no residue. Over the last 20 of 200 more cycles the mean growth is 0.096 with that haste, and 0.022 without."}}, "RPBE": {"outcomes": {"50 to 350 °C": "no growth of Mo", "375 to 575 °C": "etching", "600 to 650 °C": "etching, with solid Mo2C favoured"}, "°C": [100, 150, 200, 250, 300, 350, 400], "Mo in a cycle": [0, 0, 0, 0, 0, -0.1, -1.0], "Mo from the precursor alone": [0, 0, 0, 0, 0, -0.1, -1.0], "at_350_°C_where_the_cycles_give_no_growth": {"left_on_each_nm2": {"Br*": 7.1}}}, "rev-vdW-DF2, if every adsorbate crowds every other": {"50 to 125 °C": "no growth of Mo, with solid MoBr2 favoured", "150 to 425 °C": "no growth of Mo", "450 to 525 °C": "unlimited growth", "550 to 650 °C": "unlimited growth, with solid C favoured"}, "rev-vdW-DF2, if a metal atom can join or leave the film with one halogen, as at a kink": {"50 to 125 °C": "no growth of Mo, with solid MoBr2 favoured", "150 to 425 °C": "no growth of Mo", "450 to 475 °C": "unlimited growth", "500 to 650 °C": "unlimited growth, with solid C favoured"}}, "one_simulated_cycle": {"about": "Cycle 100 of rev-vdW-DF2's simulation at 400 °C, on each nm². Only the largest amounts are given.", "doses": [{"dose": "MoBr4", "gases_given_off_less_taken_up": {"Br2(g)": 0.11, "MoBr4(g)": -0.056}, "left_after_its_purge": {"Br*": 7.2}}, {"dose": "chd", "gases_given_off_less_taken_up": {"chd(g)": -14, "C6H6(g)": 14, "H2(g)": 14}, "left_after_its_purge": {"Br*": 7.2}}]}, "simulated_window_up_to_400_°C": {"rev-vdW-DF2": "none", "r²SCAN+rVV10": "none", "optB88-vdW": "none", "RPBE": "none", "agreement": "No functional has one.", "rev-vdW-DF2, if every adsorbate crowds every other": "none", "rev-vdW-DF2, if a metal atom can join or leave the film with one halogen, as at a kink": "none"}}